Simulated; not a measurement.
{"formula": "BiIrS", "space_group": "P2_13", "property": "point defect", "of": {"defect": "Br on S's site"}, "method": {"name": "HSE06 supercell at one k-point, with the atoms held where r²SCAN left them after a search in PBEsol, and corrected for its size", "program": "VASP 6.6.1, with our DFT code for the band gap and the permittivities, and pydefect 0.10.1 for the correction", "known_error": "Twenty donors' levels were 0.13 eV from measured ones on average, but the eight deeper than 0.1 eV were 0.3 off and the worst 1.2."}, "notes": ["Charges from +1 to −1 were calculated, in a supercell of 48 atoms whose images lie 10.7 Å apart. There, at one mean-value k-point, away from Γ, VASP relaxed eight defect structures with PBEsol, and then, with r²SCAN, the best at each charge that the defect held. A relaxation stops, often at its first step in the second functional, once it is predicted to gain under 4 meV more in the first or 8 meV in the second, and that gain is counted. One that runs out of steps may have up to 50 meV left. The size correction (after Kumagai and Oba) uses a static permittivity of 26.", "Only the nearest neighbours are listed, so longer bonds may be left out.", "A shallow level's depth isn't the hybrid's own, since the model takes its mass and permittivity from the study in r²SCAN.", "The remaining notes are on the crystal's structure and ground state.", "Without spin–orbit coupling, the gap in r²SCAN of a compound of Pb, Bi or Po can be far wider than the real one, as it is in PbTe and Bi₂Te₃.", "With spin–orbit coupling a gap in r²SCAN is usually too narrow, so it needn't be nearer the real one than the gap without."], "caution": "Some of these results are doubtful; see the notes after them.", "values": {"host_band_gap_eV": 1.4, "stable_charges": [1, 0], "further_charges_may_be_stable": true, "transition_levels": [{"charges": "+1/0", "above_valence_band_eV": 1.39, "below_conduction_band_eV": 0.01, "kind": "shallow donor"}]}, "structure": {"cell": {"a": 6.185}, "sites": [["Bi", "4a", 0.3711, 0.3711, 0.3711], ["Ir", "4a", 0.0217, 0.0217, 0.0217], ["S", "4a", 0.6175, 0.6175, 0.6175]], "relaxed_in": "r²SCAN", "starting_structure": "a calculated one from the Materials Project"}, "ground_state": {"method": "r²SCAN", "program": "our DFT code", "energy_above_hull_meV_per_atom": 0, "magnetic_order": "none"}, "notes_on_the_results": {"notes": ["VASP then ran HSE06 on two of the defect's structures and on the perfect cell, with the atoms held. Those are the states that were stable in r²SCAN or might become so, and the hybrid hasn't tested any other charge. The valence-band top is the perfect cell's highest level, moved by r²SCAN's step from its k-point to the true top, and the gap of 1.4 eV is HSE06's by our DFT code. These values leave out spin–orbit coupling, which narrows the ground state's gap by 0.18 eV.", "As the Fermi level rises through the gap, the defect's charge goes from +1 to 0. (+1/0) is shallow: no deeper state of its electron was found, and a hydrogen-like model with a calculated band mass of 0.54 free-electron masses binds it by roughly 0.011 eV. No negative state was found to be stable in the gap.", "Counting from the valence-band top, the study from r²SCAN's energies, in the same gap, has (+1/0) shallow, about 0.011 eV from the conduction-band bottom by a hydrogen-like model.", "At a charge of +1, it has 3 Ir at 2.56 to 2.60 Å and 1 Bi at 2.85 Å, where S had 3 Ir at 2.46 Å and 1 Bi at 2.64 Å.", "In HSE06 some of the charge is in a band at a charge of 0, so that state is left out.", "This method can miss carriers that trap themselves on low-spin Co in its oxides, so it may miss one on Ir here, and a shallow level may in truth be deep. At a charge of −1 the extra electrons spread widely from each of the search's usual starting structures that settled in PBEsol, whose conduction band lies too low. So four distorted starting structures were relaxed again at a k-point where that band lies 0.07 eV higher. None gave a settled structure with those electrons localised in the gap. A DX centre isn't ruled out.", "These further numbers aren't settled. A state at a charge of 0 isn't counted, since some of the charge is in a band. If it is counted, then by HSE06's own states, at +1 and 0, (+1/0) lies 0.06 eV below the conduction-band bottom. The energy of so spread an electron depends on the cell. At its one k-point, the perfect crystal's lowest empty level lies 0.26 eV above the conduction-band bottom, and the electron gains up to 0.14 eV by exchange with itself."]}, "run_times": {"this_property": ["Our DFT code, r²SCAN single point (12 atoms, 54 k-points): 10 s on 4 vCPUs (AMD EPYC).", "Our DFT code, HSE06 single point with band energies (12 atoms, 54 k-points, bands at 4 k-points): 89 s on 16 vCPUs (AMD EPYC).", "Our DFT code, r²SCAN single point with band energies (12 atoms, 5×5×5 k-mesh, bands at 4 k-points): 10 s on 4 vCPUs (AMD EPYC).", "Our DFT code, r²SCAN DFPT Γ-point phonons, permittivity and Born charges with their ground state (12 atoms, 5×5×5 k-mesh, further k-points of its own for the field's response): 46 s on 16 vCPUs (AMD EPYC).", "pydefect, finite-size charge corrections, 8 runs: 2 to 3 s each on 4 vCPUs, summing to 17 s.", "Its runs, timed or not, include those on the perfect crystal, and the semilocal search for the defect's structures."]}}